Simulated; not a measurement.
{"formula": "LiMgAsO4", "space_group": "Pnma", "property": "Seebeck coefficient against doping and temperature", "of": {"carriers": "electrons"}, "method": {"name": "Boltzmann equation at a constant relaxation time, on HSE06's bands with spin–orbit coupling, as our own script fitted them to its levels and r²SCAN's", "program": "The DFT code and BoltzTraP2 26.3.1", "known_error": "In our only tests with gaps over 1 eV in r²SCAN, on three oxides and TiCoSb, whose gaps reach 2.2 eV, it fell short of all 14 measured coefficients, typically by a third. Our checks add no k-points between the lines that a note describes, so a value can occasionally be off by several times what they show, above all where many bands cross near an edge, as in a supercell."}, "notes": ["Each mass is that of one parabolic band with as many electrons and the same conductivity or Seebeck coefficient.", "The values without an axis are for grains of all orientations side by side.", "While one sign of carrier conducts, the coefficient depends on how the relaxation time changes with energy, and not on its length. The second set of values has scattering in proportion to the density of states, which in doped crystals missed measurements by more, nearly always falling short, and sometimes had the wrong sign.", "The highest power factor is sought among the dopings of 10¹⁷ to 10²¹ per cm³ that give the coefficient the carriers' own sign, and leave the Fermi level within 0.5 eV of the gap.", "Doping only moves the Fermi level in the static crystal's bands, which is crude at 10²¹ per cm³. Phonon drag and polarons are left out, and whether the crystal can be so doped or so heated isn't calculated.", "The remaining notes are on the crystal's structure and ground state.", "The gap in r²SCAN is typically 20 to 30% too narrow, by our tests."], "caution": "Some of these results are doubtful; see the notes after them.", "values": {"net_doping_per_cm3": [1e+18, 1e+19, 1e+20, 1e+21], "seebeck_coefficient_microvolt_per_K": {"300 K": [-403, -212, -67, null], "600 K": [-493, -297, -123, null], "900 K": [-546, -350, -166, null]}, "seebeck_coefficient_with_scattering_by_density_of_states_microvolt_per_K": {"300 K": [-358, -171, -43, null], "600 K": [-445, -251, -86, null], "900 K": [-496, -300, -121, null]}, "seebeck_coefficient_by_axis_microvolt_per_K": {"a": {"300 K": [-402, -212, -67, null], "600 K": [-492, -297, -123, null], "900 K": [-547, -350, -166, null]}, "b": {"300 K": [-403, -212, -68, null], "600 K": [-493, -297, -124, null], "900 K": [-547, -350, -166, null]}, "c": {"300 K": [-403, -212, -68, null], "600 K": [-492, -297, -123, null], "900 K": [-546, -349, -165, null]}}, "conductivity_over_relaxation_time_1e18_per_ohm_m_s": {"300 K": [0.056, 0.56, 5.3, null], "600 K": [0.055, 0.54, 5.2, null], "900 K": [0.053, 0.53, 5.1, null]}, "conductivity_over_relaxation_time_by_axis_1e18_per_ohm_m_s": {"a": {"300 K": [0.055, 0.55, 5.2, null], "600 K": [0.054, 0.53, 5.1, null], "900 K": [0.052, 0.52, 5.0, null]}, "b": {"300 K": [0.054, 0.54, 5.1, null], "600 K": [0.052, 0.52, 5.0, null], "900 K": [0.051, 0.51, 4.9, null]}, "c": {"300 K": [0.059, 0.59, 5.7, null], "600 K": [0.058, 0.57, 5.5, null], "900 K": [0.056, 0.56, 5.4, null]}}, "fermi_level_above_the_conduction_band_bottom_eV": {"300 K": [-0.05, 0.01, 0.15, null], "600 K": [-0.17, -0.04, 0.14, null], "900 K": [-0.3, -0.11, 0.11, null]}, "conductivity_mass_in_electron_masses": {"300 K": [0.5, 0.5, 0.53, null], "600 K": [0.52, 0.52, 0.54, null], "900 K": [0.53, 0.54, 0.55, null]}, "seebeck_mass_in_electron_masses": {"300 K": [0.49, 0.49, 0.5, null], "600 K": [0.5, 0.5, 0.5, null], "900 K": [0.5, 0.5, 0.51, null]}, "highest_power_factor_over_relaxation_time_1e10_W_per_m_K2_s": {"300 K": 2.9, "600 K": 8.0, "900 K": 14}, "doping_at_that_power_factor_per_cm3": {"300 K": 3e+19, "600 K": 8e+19, "900 K": 2e+20}, "seebeck_coefficient_at_that_power_factor_microvolt_per_K": {"300 K": -129, "600 K": -136, "900 K": -135}, "gap_of_these_bands_eV": 5.79}, "structure": {"cell": {"a": 10.404, "b": 5.958, "c": 4.866}, "sites": [["Li", "4a", 0, 0, 0], ["Mg", "4c", 0.2257, 0.25, 0.4921], ["As", "4c", 0.4063, 0.25, 0.9325], ["O", "4c", 0.0555, 0.25, 0.7046], ["O", "4c", 0.4026, 0.25, 0.2766], ["O", "8d", 0.1701, 0.531, 0.2773]], "relaxed_in": "r²SCAN", "starting_structure": "a calculated one from the Materials Project"}, "ground_state": {"method": "r²SCAN", "program": "dft", "energy_above_hull_meV_per_atom": 3, "magnetic_order": "none"}, "notes_on_the_results": {"notes": ["The bands are r²SCAN's, corrected by a fit to HSE06's own levels at 38 k-points. Near the edges the fit misses a point that is left out of it by about 3 meV, on average.", "The bands have a gap of 5.79 eV, against a gap of 4.57 eV in r²SCAN with spin–orbit coupling.", "Within 0.3 eV of their bottom, the conduction bands have minima at Γ (one valley).", "The sums count the calculated bands' states within 1.2 eV of the band edges, with BoltzTraP2's limit on the Fermi function's argument (fd._FD_XMAX) set to 60. For the second set, our script finds the mean squared velocity at each energy in bins of 0.005 meV, on up to eight randomly shifted k-meshes.", "BoltzTraP2 interpolated the bands from 432 k-points that symmetry leaves distinct, and misses further points near the edges by about 1 meV. The crystal's lattice planes lie up to 10.4 Å apart, so each k-point near a band edge was put on a line of 16 across the zone, at right angles to those planes. As a check, the sums were repeated with lines of half as many, and with a Fourier series that is smoother from one line to the next, each time with other random shifts. That changes the given tables of Seebeck coefficients and conductivities by 2% or less, with a coefficient's size taken as at least 86 μV/K and at most 500.", "A null Seebeck coefficient at one doping is where the Fermi level would lie over 0.5 eV beyond the gap, which wasn't calculated."]}, "run_times": {"this_property": ["r²SCAN+SOC single point with band energies, 5 runs (28 atoms, 36 k-points): from 12 s (bands at 8 k-points) to 24 s (bands at 62 k-points) on 16 vCPUs (AMD EPYC), summing to 83 s.", "Gaussian-process model of a hybrid's correction to the bands, 3 runs: 1 to 2 s each on 4 vCPUs (Intel Xeon), summing to 5 s.", "HSE06+SOC single point with band energies, 5 runs (28 atoms, 18 k-points, bands at 6 k-points, light settings): 84 s to 3.7 min each on 32 vCPUs, summing to 11 min.", "r²SCAN+SOC single point with band energies, 5 runs (28 atoms, 36 k-points): from 40 s (bands at 69 k-points) to 5.1 min (bands at 68 k-points) on 16 vCPUs (Intel Xeon), summing to 13 min.", "BoltzTraP2, band interpolation and Boltzmann transport, 3 runs (28 atoms, 18 bands): from 17 s (234 irreducible k-points) to 22 s (432 irreducible k-points) on 4 vCPUs (AMD EPYC), summing to 57 s.", "BoltzTraP2, band interpolation and search for valleys (28 atoms, 18 bands, 97 irreducible k-points): 2 s on 4 vCPUs (AMD EPYC).", "Together these used 9.7 vCPU-hours."]}}